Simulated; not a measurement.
{"formula": "Y3CoGa3", "space_group": "C2/m", "property": "electric field gradients and quadrupole couplings", "method": {"name": "r²SCAN", "program": "dft", "known_error": "In our tests on 74 crystals, none a known magnet or with a U, 83 quadrupole couplings lay typically 10% from the measured ones, but small ones can be far off, and in four salts with nearly degenerate d orbitals Fe's Mössbauer splittings were mostly 1.6 to 3 times too large."}, "notes": ["The gradients are for atoms at rest. Vzz is the tensor's principal value of largest size. A coupling is the size of eQVzz/h, for the isotope's tabulated quadrupole moment Q (Stone, IAEA, INDC(NDS)-0833, 2021). A site's number counts its element's sites in the structure's order.", "The gradients are those of the magnetic state, whose order, uneven filling of the orbitals or slight distortion can give a site a gradient or an asymmetry that the structure's symmetry forbids. Where it makes a site's atoms differ, the largest is given. An NQR line leaves out the hyperfine field of that order, which would split it.", "The remaining notes are on the crystal's structure and ground state.", "r²SCAN puts the magnetic metals Cr, Fe and Co too low in energy beside many of their compounds, so one that has been made can seem unstable, most of all where that element is among its competing phases.", "r²SCAN can give a metal moments that are too large, or that the real one lacks, and can choose the wrong order."], "caution": "Some of these results are doubtful; see the notes after them.", "values": {"sites": {"Y1": {"Vzz_1e21_V_per_m2": 1.07, "asymmetry": 0.83}, "Y2": {"Vzz_1e21_V_per_m2": 2.08, "asymmetry": 0.44}, "Y3": {"Vzz_1e21_V_per_m2": -3.15, "asymmetry": 0.98}, "Co": {"Vzz_1e21_V_per_m2": -3.18, "asymmetry": 0.79, "isotope": "59Co", "quadrupole_coupling_size_MHz": 32.3, "highest_NQR_line_MHz": 6.46}, "Ga1": {"Vzz_1e21_V_per_m2": -5.58, "asymmetry": 0.99, "isotope": "69Ga", "quadrupole_coupling_size_MHz": 23.1, "highest_NQR_line_MHz": 13.3}, "Ga2": {"Vzz_1e21_V_per_m2": 3.58, "asymmetry": 0.98, "isotope": "69Ga", "quadrupole_coupling_size_MHz": 14.8, "highest_NQR_line_MHz": 8.5}, "Ga3": {"Vzz_1e21_V_per_m2": 2.83, "asymmetry": 0.25, "Vzz_axis": "towards a neighbouring Ga", "isotope": "69Ga", "quadrupole_coupling_size_MHz": 11.7, "highest_NQR_line_MHz": 5.91}}}, "structure": {"cell": {"a": 10.698, "b": 4.287, "c": 14.121, "beta": 110.99}, "sites": [["Y", "4i", 0.0369, 0, 0.385], ["Y", "4i", 0.1014, 0, 0.9225], ["Y", "4i", 0.2476, 0, 0.2314], ["Co", "4i", 0.2575, 0, 0.5918], ["Ga", "4i", 0.3567, 0, 0.4563], ["Ga", "4i", 0.3889, 0, 0.9228], ["Ga", "4i", 0.4552, 0, 0.7616]], "relaxed_in": "r²SCAN", "starting_structure": "a calculated one from the Alexandria database"}, "ground_state": {"method": "r²SCAN", "program": "dft", "energy_above_hull_meV_per_atom": 42, "magnetic_order": "antiferromagnetic"}, "notes_on_the_results": {"notes": ["By Löwdin's projections, Ga1's p orbital along the axis of Vzz holds 0.95 electrons, and the two across it 0.85 each on average; Ga2's p orbital along the axis of Vzz holds 0.76 electrons, and the two across it 0.93 each on average; Ga3's p orbital along the axis of Vzz holds 0.80 electrons, and the two across it 0.95 each on average. These counts move charge from anions to cations, so they compare only between sites with like neighbours, and to about 0.03 electron. In our tests an imbalance of under 0.2 electron followed the gradient poorly.", "At Y1, Y2, Y3 and Co, a coarser mesh of k-points may change the gradient by up to a quarter, or by 0.04 × 10²¹ V/m² where it is small.", "Where the asymmetry is near 1, Vzz's sign and axis say little.", "The remaining notes are on the crystal's structure and ground state.", "A non-collinear magnetic order, of which none was calculated, is likely to be lower.", "In its magnetic order, a distortion shifts atoms by up to 0.04 Å, which is averaged out in the structure that is given."]}, "run_times": {"this_property": ["r²SCAN single point with electric field gradients, 2 runs (28 atoms, spin-polarised): 4.3 min (105 k-points) and 6.4 min (180 k-points) on 16 vCPUs (AMD EPYC).", "r²SCAN single point (28 atoms, 162 k-points, spin-polarised): 3.9 min on 32 vCPUs (AMD EPYC).", "Together these used 4.9 vCPU-hours."]}}